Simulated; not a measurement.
{"fragment": "NiCp", "formula": "NiC5H5", "abbreviations": {"Cp": "cyclopentadienyl, C5H5"}, "face": "Ni₂Al₃(10-11)", "about": "Part of a network of reactions for the thermal atomic layer deposition of Ni2Al3 on itself. The slab was cut from the crystal at rev-vdW-DF2's lattice (a = 4.023, c = 4.895 Å), and is 8.5 Å thick, with its lowest 56% of atoms held and Al outermost. In rev-vdW-DF2 it had the lowest surface energy of 27 endings of 9 low-index faces that aren't polar, each in its smallest cell, at chemical potentials midway between those of the film's equilibria with its two neighbouring solids. In rev-vdW-DF2's tests of this slab with Cl, CO and an adatom, a finer k-mesh than the energies' moved an energy of adsorption by up to 0.01 eV (0.9%), a wider cell (where the site was the same) by 0.01 eV (0.9%), and more held layers by 0.04 eV (2.9%), where the percentages are of those energies' mean size.", "method": "Plane-wave PAW DFT. rev-vdW-DF2 made the structures and vibrations, from starts that learned potentials proposed, and r²SCAN+rVV10, optB88-vdW and RPBE are single points on those structures. optB88-vdW is close kin to rev-vdW-DF2, so their agreement shows little, and RPBE has no dispersion, so it binds large fragments too weakly. A star marks what is adsorbed. Each fragment is alone in its cell on a clean face, where a film that grows is crowded and rough. Energies are electronic, with no zero-point energy unless they say so. The slab is Al60Ni30, with its lowest 50 atoms held, in a cell of 1.21 nm² by 25 Å, with a dipole correction. Its k-mesh is 2×2 shifted for structures and 3×3 for energies, which are extrapolated from a Gaussian smearing of 0.2 eV. Each energy had a search for lower electronic states. rev-vdW-DF2's also tested for a magnet, and the other methods have spin only where it found one. Free molecules and solids were relaxed in rev-vdW-DF2 too, in cells and meshes of their own, and each method has one cutoff for them and the slab. Atoms count as bonded within 1.22 times the sum of their covalent radii plus 0.1 Å, and hollows of different stacking aren't told apart. Wavenumbers are with the slab held still, so by the reduced mass the stretch of a bond to one of its atoms is too low, by up to about half where that atom is much the lighter.", "search": "The learned potential PET-MAD relaxed 112 starts, which were made by docking it at random sites. It then tried 96 changes to the lowest. Another learned potential relaxed 144 more starts. DFT relaxed 4 of the proposed structures.", "known_errors": ["Against 9 binding energies of H, O and small molecules on Ru, Rh and Ir, derived from measurements, the mean absolute error was 0.33 eV (29% of the mean size) in rev-vdW-DF2, 0.49 (43%) in r²SCAN+rVV10, 0.33 (29%) in optB88-vdW and 0.29 (25%) in RPBE. In rev-vdW-DF2, all of them were too strong. RPBE's error is mostly that of NH₃ and two alkanes, which it binds too weakly or not at all. In rev-vdW-DF2, 7 differences between them of over 0.2 eV (0.61 on average) were 25% off, and 100% had the right sign. So rev-vdW-DF2 missed our pass mark (0.2 eV and 25%, with differences under 50% off and 85% right in sign). Trends between faces are barely tested. No measured case had a halogen, a precursor or a large ligand, or was on Mo or a compound.", "In all 26 whole reactions that were checked against tabulated enthalpies (of metal halides, carbonyls and RuO₄), all four methods put the way from the gaseous precursor to the film too far uphill, by a mean 1.6 to 1.9 eV a molecule (47% to 57% of the mean size). Their spread doesn't show this error, and how it's shared among the steps is unknown.", "A random 75 early fragments were searched again, about three times as hard and from another seed. In rev-vdW-DF2 that found a state over 0.1 eV lower (3% of a mean formation energy) in 6 of them, by at most 0.8 eV. The larger ones among them had had about 50 to 65 starts on PET-MAD, where later ones have 112."], "first_starts_that_became_something_else_on_PET-MAD": {"Ni(cyclo[CCHCHCHCH])* + H*": 1}, "formation_energy_eV": {"reaction": "Ni(solid) + 5 CH4(g) → Ni(Cp)* + 7.5 H2(g)", "rev-vdW-DF2": 3.54, "r²SCAN+rVV10": 4.11, "optB88-vdW": 3.5, "RPBE": 4.66, "range": "1.16 eV, 29% of their mean size (0.61 eV without RPBE)", "signs": "agree"}, "in_rev-vdW-DF2": {"bonded": "Ni to 4 Al", "bonds_to_the_slab_Å": {"Ni1–Al(s)": [2.38, 2.4, 2.45, 2.46]}, "own_bonds_Å": {"Ni1–C2": 2.12, "Ni1–C4": 2.13, "C2–C4": 1.43, "Ni1–C6": 2.13, "C4–C6": 1.43, "Ni1–C8": 2.13, "C6–C8": 1.43, "Ni1–C10": 2.13, "C2–C10": 1.43, "C8–C10": 1.43}, "bader_charge_e": -1.78, "bader_charges_e": {"Ni1": -1.48, "C2": -0.12, "C4": -0.11, "C6": -0.11, "C8": -0.1, "C10": -0.1}, "work_function_eV": {"clean": 3.87, "with_it": 3.61}, "largest_move_of_a_slab_atom_Å": 0.13, "wavenumbers_cm-1": "31 51 56 145 156 166 296 299 353 571 576 789 794 799 817 818 873 875 988 989 1037 1039 1103 1240 1327 1331 1402 1404 3123 3127 3137 3139 3148", "poses_and_their_eV_above_it_on_the_structures_mesh": [["Ni to 4 Al", 0.0], ["Ni to 4 Al and 1 Ni", 0.33], ["Ni to 4 Al; C to 1 Al (×3)", 0.63], ["Ni to 4 Al; C to 1 Al (×3)", 0.79]], "structure_Å": "Ni1 0.00 0.00 1.52; C2 0.32 1.25 3.21; H3 0.60 2.30 3.20; C4 -1.02 0.74 3.23; H5 -1.93 1.33 3.24; C6 -0.94 -0.69 3.30; H7 -1.79 -1.37 3.35; C8 0.44 -1.06 3.31; H9 0.83 -2.08 3.36; C10 1.22 0.13 3.25; H11 2.30 0.19 3.25; Al(s) 1.67 -1.01 0.03; Al(s) -1.68 1.00 0.03; Al(s) 0.95 1.60 0.01; Al(s) -0.95 -1.58 0.01"}, "run_times": ["a search for a fragment's poses with the learned potential PET-MAD (101 atoms): 1,367 s on 16 vCPUs (Intel Xeon).", "relaxations with a learned potential, and not DFT (101 atoms): 24 s on one shared H100.", "rev-vdW-DF2 relaxation of a slab, 5 runs (90 to 101 atoms): 31 to 421 s each on 16 vCPUs (AMD EPYC, Intel Xeon).", "rev-vdW-DF2 single point on a slab, with a search for lower electronic states, 3 runs (90 to 101 atoms): 43 to 650 s each on 16 vCPUs (AMD EPYC, Intel Xeon).", "r²SCAN+rVV10 single point on a slab, with a search for lower electronic states, 2 runs (90 to 101 atoms): 135 to 193 s each on 16 vCPUs (AMD EPYC, Intel Xeon).", "optB88-vdW single point on a slab, with a search for lower electronic states, 2 runs (90 to 101 atoms): 32 to 82 s each on 16 vCPUs (AMD EPYC).", "RPBE single point on a slab, with a search for lower electronic states, 2 runs (90 to 101 atoms): 28 to 42 s each on 16 vCPUs (AMD EPYC).", "rev-vdW-DF2 force constants of an adsorbate by finite differences in the DFT code, 2 runs (101 atoms): 503 to 1,559 s each on 16 vCPUs (AMD EPYC, Intel Xeon)."]}